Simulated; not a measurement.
{"title": "H• breaking the last Ge–Si back bond of (*Si)GeBr₃, from the Ge side, on Si(111), with one H on each top Si atom", "sort": "a radical's attack on the last back bond", "process": "chemical etching, by neutral molecules or atoms in a vacuum, with no ions, light or solvent", "equation": "(*Si)GeBr₃ + H(g) → *Si• + GeHBr₃(g)", "notation": "A star marks an atom that is bound to the rest of the solid, a dot a dangling bond, and (g) one molecule or atom in the gas.", "surface": "Si(111), with one H on each top Si atom. In place of one H, a further Ge atom with Br, Br and Br was bound to the surface.", "molecules": ["H, hydrogen atom"], "series": [{"series": "A radical breaks one of a surface atom's bonds (the surface: Si(111), with one H on each top Si atom; the site: 1; the bond: to *Si (a back bond); the atom's end groups: Br₃; the atom's bonds to the solid: 1; the atom that the radical attacks: the reacting one; the added atom: Ge)", "what_changes": "the etchant", "here": "H"}, {"series": "A radical breaks one of a surface atom's bonds (the etchant: H; the surface: Si(111), with one H on each top Si atom; the site: 1; the bond: to *Si (a back bond); the atom's bonds to the solid: 1; the atom that the radical attacks: the reacting one; the added atom: Ge)", "what_changes": "the atom's end groups", "here": "Br₃"}], "method": {"slab": "The slab was cut from the bulk crystal, with 3 bilayers and an H-capped back. The lowest bilayer and its H are held. For this record DFT relaxed all but the 27 held atoms of the slab's 75 (GeSi₅₄H₁₇Br₃), in a periodic cell of 11.53 by 11.53 Å at 120° (1.15 nm²) that is 27.5 Å high.", "dft": "Plane-wave PAW DFT, with a cutoff of 510 eV (around which the plane waves fade out), a 2×2 mesh of k-points shifted from Γ by 0.5 and 0.5 of a step, Gaussian smearing of 0.01 eV and a dipole correction. Each gas is one molecule in a box, at the same cutoff. Structures were converged on r²SCAN+rVV10's own forces, to 0.03 eV/Å unless a doubt says otherwise, by our optimiser, in which a learned potential only chooses the next point. Each energy is then a single point with a search for lower electronic states, magnetic ones included. The values in HSE06-D3(BJ), rev-vdW-DF2 and RPBE are such single points on r²SCAN+rVV10's structures, and not those methods' own minima or saddles. RPBE has no dispersion term, so can put a state that dispersion binds, as it does a large adsorbed molecule, far too high.", "search": "Paths were searched with the potential PET-MAD (PET-MAD-S 1.6, learned from r²SCAN without spin), with D3(BJ) added. From 1 choice of reacting atoms it relaxed 96 poses with the bonds half made, tried to climb from 3 of them to saddles, and drove the bonds from 10 other starts, and found 9 paths, repeats included. The lowest paths, if any, were then tried in DFT. Each saddle has a negative curvature in DFT, and was followed down on both sides. A lower path, or another reaction altogether, may exist. Any barrier between the gas and the path's start wasn't searched for in DFT. Beside those counts, a second search from 22 new starts, with another learned potential, offered DFT two further paths. Paths that begin after some other reaction were refused. The lowest product was also sought by a second search, from new starts. DFT's best path from those searches began with the radical already bound, with its top at -0.14 eV from the reactants apart in r²SCAN+rVV10. In a further try DFT led the etchant to the bond along 5 open lines, which PET-MAD had helped to choose. On a line, one of the etchant's atoms was held near points 0.2 Å apart while the rest relaxed roughly, and was then let go. Saddles were sought freely from the humps of any line that ended as asked. Of 5 starts, 1 gave the step's new bonds with no other change, and 4 took the etchant to another atom or bond. The path that is given came from that try.", "clusters": "A value “on a cluster” is the slab's in HSE06-D3(BJ), plus the named method's less HSE06-D3(BJ)'s on H10Br3GeSi4, which is cut from each structure around the reacting atoms, with H on its 9 cut bonds. A gas is its own cluster. Those runs are the DFT code's, all-electron and scalar-relativistic, with the functionals in x2c-TZVPPall with added diffuse functions, and with no counterpoise correction. CCSD(T) is on restricted Hartree–Fock orbitals, with a frozen core and frozen natural orbitals, in x2c-TZVPPall, and MP2 adds the step to x2c-QZVPPall with diffuse functions, without extrapolating. Whatever the cluster leaves out, such as most of a molecule's binding by dispersion, stays the hybrid's. As a test of the cut, the change from r²SCAN+rVV10 to HSE06-D3(BJ) in the barrier differs by 0.00 eV between cluster and slab, or 2% of that value.", "zero_point_terms": "They are harmonic, from the vibrations of 9 atoms at and around the reacting bonds, with all the others held.", "warnings": "The optimiser's points go through the program's interface for dynamics, which can warn of a trajectory's energy whenever the search jumps to an unrelated structure. A real change of electronic state at a given structure shows against its single point, and is then listed as a doubt."}, "known_errors": ["For five abstractions of H from silanes and germane by H or Br atoms in the gas, whose measured activation energies are 0.03 to 0.22 eV, r²SCAN+rVV10 and HSE06-D3(BJ) gave no barrier, and CCSD(T) on r²SCAN+rVV10's paths was 67% too low, so all missed our mark. The highest step of one atom's removal didn't predict the measured activation energies of eight whole etches of Si and SiO₂, and missed our mark. Three of those, all by halogens or their atoms, had a stage for which no path to a stable product was found, and the other five were off by 0.8 eV on average (about 80%).", "In a random 44 steps with a whole barrier, a harder search from another seed moved that by a mean 0.04 eV (3%), and lowered no highest saddle by over 0.05 eV, but in two it found only a barrier 0.3 or 0.5 eV (5 or 48%) higher. Of eight with a partial or stray path, it lowered one by 1.05 eV (75% of those barriers' mean). Of 11 with no barrier, it gave a saddle in one. ", "Energies are electronic ones, extrapolated to no smearing, with no zero-point, thermal or entropy terms and no spin–orbit coupling. They hold for this slab and coverage, and the slab's size wasn't varied for this case.", "A radical's barrier depends on the side from which it comes, and even a harder search can miss the best side. "], "doubts": ["Semilocal DFT spreads an unpaired electron too widely, which usually lowers a radical's barriers, and can remove them.", "Some of these results are doubtful; see the notes after them."], "reacting_bonds": {"mechanism_searched": "The radical binds to the reacting Ge atom, and the bond parts. An attack on the bond's other atom is another step.", "site_and_mechanism": "directly", "bonds_to_form": ["Ge72–H76"], "bonds_to_break": ["Ge72–Si46"]}, "outcome": "Two saddles were found on the path. The step's largest rise is from the path's end to the products apart. A free etchant may well be drawn to another atom first.", "values": [{"quantity": "barrier", "definition": "The energy of saddle 1 less that of the path's start. It's the path's largest rise from a minimum to a later saddle. That minimum lies above the reactants apart in ωB97M-V on a cluster, so there the rise from the gas is larger. Each method takes its own largest such value, among the sound states that it calculated, so in rev-vdW-DF2 it's from intermediate 1 to saddle 2.", "eV": {"r²SCAN+rVV10": 0.22, "CCSD(T) on a cluster": 0.45, "HSE06-D3(BJ)": 0.31, "rev-vdW-DF2": 0.23, "RPBE": 0.29, "ωB97M-V on a cluster": 0.41}, "agreement": "The slab's 3 methods with dispersion span 0.09 eV, or 41% of r²SCAN+rVV10's value.", "zero_point_term_to_add_eV": {"r²SCAN+rVV10": 0.02}}, {"quantity": "saddle's energy from the gas", "definition": "The energy of saddle 1 less that of the reactants apart. It's negative where the saddle lies below the gas's level.", "eV": {"r²SCAN+rVV10": 0.16, "CCSD(T) on a cluster": 0.44, "HSE06-D3(BJ)": 0.29, "rev-vdW-DF2": 0.08, "RPBE": 0.36, "ωB97M-V on a cluster": 0.45}, "agreement": "The slab's 3 methods with dispersion agree on the sign, and span 0.21 eV, or 131% of r²SCAN+rVV10's value. RPBE, without dispersion, has the same sign as r²SCAN+rVV10.", "zero_point_term_to_add_eV": {"r²SCAN+rVV10": 0.05}}, {"quantity": "reverse barrier", "definition": "The energy of saddle 1 less that of the path's end. It's the largest such rise on the way back from the path's end.", "eV": {"r²SCAN+rVV10": 1.04, "CCSD(T) on a cluster": 1.24, "HSE06-D3(BJ)": 1.04, "rev-vdW-DF2": 0.99, "RPBE": 1.4, "ωB97M-V on a cluster": 1.27}, "agreement": "The slab's 3 methods with dispersion span 0.05 eV, or 5% of r²SCAN+rVV10's value.", "zero_point_term_to_add_eV": {"r²SCAN+rVV10": -0.15}}, {"quantity": "largest rise", "definition": "Each method's own largest rise from one state to a later one, between the reactants and the products, among the states that it calculated. In r²SCAN+rVV10 it's from the path's end to the products apart.", "eV": {"r²SCAN+rVV10": 0.35, "CCSD(T) on a cluster": 0.51, "HSE06-D3(BJ)": 0.59, "rev-vdW-DF2": 0.37, "RPBE": 0.36, "ωB97M-V on a cluster": 0.52}, "agreement": "The slab's 3 methods with dispersion span 0.24 eV, or 69% of r²SCAN+rVV10's value.", "zero_point_term_to_add_eV": {"r²SCAN+rVV10": -0.01}}, {"quantity": "adsorption energy", "definition": "The energy of the path's start less that of the reactants apart. It's negative where the gas binds, before it reacts. Only places near the reacting sites were searched.", "eV": {"r²SCAN+rVV10": -0.06, "CCSD(T) on a cluster": -0.01, "HSE06-D3(BJ)": -0.02, "rev-vdW-DF2": -0.05, "RPBE": 0.07, "ωB97M-V on a cluster": 0.04}, "agreement": "The slab's 3 methods with dispersion agree on the sign, and span 0.04 eV. RPBE, without dispersion, has the opposite sign to r²SCAN+rVV10. ωB97M-V on a cluster has the opposite sign to r²SCAN+rVV10.", "zero_point_term_to_add_eV": {"r²SCAN+rVV10": 0.03}}, {"quantity": "reaction energy", "definition": "The energy of the products apart less that of the reactants apart. It's negative where the step releases energy. The surface after was relaxed from this path's end, and may not be in its lowest form.", "eV": {"r²SCAN+rVV10": -0.53, "CCSD(T) on a cluster": -0.3, "HSE06-D3(BJ)": -0.17, "rev-vdW-DF2": -0.54, "RPBE": -1.3, "ωB97M-V on a cluster": -0.29}, "agreement": "The slab's 3 methods with dispersion agree on the sign, and span 0.37 eV, or 70% of r²SCAN+rVV10's value. RPBE, without dispersion, has the same sign as r²SCAN+rVV10.", "zero_point_term_to_add_eV": {"r²SCAN+rVV10": 0.19}}, {"quantity": "reaction energy before anything leaves", "definition": "The energy of the path's end less that of the reactants apart.", "eV": {"r²SCAN+rVV10": -0.88, "CCSD(T) on a cluster": -0.81, "HSE06-D3(BJ)": -0.76, "rev-vdW-DF2": -0.91, "RPBE": -1.04, "ωB97M-V on a cluster": -0.81}, "agreement": "The slab's 3 methods with dispersion agree on the sign, and span 0.15 eV, or 17% of r²SCAN+rVV10's value. RPBE, without dispersion, has the same sign as r²SCAN+rVV10.", "zero_point_term_to_add_eV": {"r²SCAN+rVV10": 0.2}}, {"quantity": "desorption energy of what leaves", "definition": "The energy of the products apart less that of the path's end. It includes the surface's relaxation afterwards, and no barrier to it was searched for.", "eV": {"r²SCAN+rVV10": 0.35, "CCSD(T) on a cluster": 0.51, "HSE06-D3(BJ)": 0.59, "rev-vdW-DF2": 0.37, "RPBE": -0.26, "ωB97M-V on a cluster": 0.52}, "agreement": "The slab's 3 methods with dispersion agree on the sign, and span 0.24 eV, or 69% of r²SCAN+rVV10's value. RPBE, without dispersion, has the opposite sign to r²SCAN+rVV10.", "zero_point_term_to_add_eV": {"r²SCAN+rVV10": -0.01}}], "notes": ["A separate search over sites and conformers found no product of this equation alone that lies more than 0.05 eV below this path's.", "CCSD(T) on a cluster gave no energy for intermediate 1. A closed shell or a doublet on the cluster can't stand for the slab's spin.", "HSE06-D3(BJ)'s values, and those on a cluster that build on them, are less sure, since the program warned of saddle 2 (dispersion reference change).", "ωB97M-V on a cluster gave no energy for intermediate 1. A closed shell or a doublet on the cluster can't stand for the slab's spin."], "states": {"about": "All of these are r²SCAN+rVV10's, unless a key names another method. An atom's number is its place in the cell, and a bonded neighbour is any atom within about 1.3 times the sum of the covalent radii, which at a saddle can be a mere contact. Energies count from the surface before the step, with any arriving gas far away. An imaginary wavenumber is from DFT's curvature along a direction that the optimiser's model gave, so its size is a lower limit. Stiff vibrations are the harmonic ones above 1300 cm⁻¹, of the atoms around the reacting bonds alone. Bader's charges are left out where their basins were doubtful, and on a slab with covalent bonds between like atoms, where their signs can mislead. Löwdin's are on another scale, and are too positive by the electrons that their orbitals miss, as their mean shows. Atoms' moments are Hirshfeld's. A slab's gap and edges are those of the whole thin slab at its k-points, surface states and underside included, so they aren't the material's own. Those points omit Γ, so they can overstate even the slab's gap, and serve only to compare states. Where a molecule has no bound empty level, its LUMO is a state of its box. The dipole is the whole cell's, and is positive where its positive end is on top.", "in_order": [{"state": "the surface before the step", "is": "a minimum", "lengths_Å": {"Ge72–Si46": 2.42}, "bonded_neighbours_Å": {"Si46": "Si43 2.35, Si45 2.35, Si37 2.35, Ge72 2.42", "Ge72": "Br75 2.32, Br73 2.32, Br74 2.32, Si46 2.42"}, "loewdin_charges_e": {"Si46": 0.05, "Ge72": 0.57, "mean of all atoms": 0.04}, "gap_eV": {"r²SCAN+rVV10": 1.42, "HSE06-D3(BJ)": 1.85}, "band_edges_from_the_vacuum_eV": {"r²SCAN+rVV10": {"highest_filled": -5.65, "lowest_empty": -4.23}, "HSE06-D3(BJ)": {"highest_filled": -5.9, "lowest_empty": -4.05}}, "dipole_e_Å": -0.38}, {"state": "the arriving gas", "is": "an atom of H", "bonded_neighbours_Å": {"H76": "none"}, "loewdin_charges_e": {"H76": 0.0, "mean of all atoms": 0.0}, "moments_muB": {"molecule": 1.0, "H76": 1.0}}, {"state": "the path's start", "is": "a minimum", "energy_eV": -0.06, "lengths_Å": {"Ge72–H76": 3.37, "Ge72–Si46": 2.42}, "bonded_neighbours_Å": {"Si46": "Si37 2.35, Si45 2.35, Si43 2.35, Ge72 2.42", "Ge72": "Br73 2.32, Br75 2.32, Br74 2.32, Si46 2.42", "H76": "none"}, "loewdin_charges_e": {"Si46": 0.06, "Ge72": 0.57, "H76": -0.01, "mean of all atoms": 0.04}, "moments_muB": {"cell": 1.0, "H76": 0.91}, "gap_eV": {"r²SCAN+rVV10": 1.42, "HSE06-D3(BJ)": 1.85}, "dipole_e_Å": -0.4}, {"state": "saddle 1", "is": "a saddle", "energy_eV": 0.16, "lengths_Å": {"Ge72–H76": 2.0, "Ge72–Si46": 2.45}, "angles_deg": {"Si46–Ge72–H76": 180}, "imaginary_wavenumber_per_cm": 359, "bonded_neighbours_Å": {"Si46": "Si37 2.36, Si45 2.36, Si43 2.36, Ge72 2.45", "Ge72": "Br75 2.35, Br74 2.35, Br73 2.35, Si46 2.45", "H76": "none"}, "loewdin_charges_e": {"Si46": 0.07, "Ge72": 0.53, "H76": 0.04, "mean of all atoms": 0.04}, "moments_muB": {"cell": 1.0, "H76": 0.54, "Br74": 0.12, "Br75": 0.12, "Br73": 0.12}, "gap_eV": {"r²SCAN+rVV10": 1.23, "HSE06-D3(BJ)": 1.66}, "dipole_e_Å": -0.28}, {"state": "intermediate 1", "is": "a minimum", "energy_eV": -0.33, "lengths_Å": {"Ge72–H76": 1.52, "Ge72–Si46": 2.47}, "stiff_vibrations_per_cm": [2117], "bonded_neighbours_Å": {"Si46": "Si43 2.36, Si37 2.38, Si45 2.38, Ge72 2.47", "Ge72": "H76 1.52, Br75 2.46, Br74 2.46, Br73 2.46, Si46 2.47", "H76": "Ge72 1.52"}, "loewdin_charges_e": {"Si46": 0.11, "Ge72": 0.53, "H76": 0.01, "mean of all atoms": 0.04}, "gap_eV": {"r²SCAN+rVV10": 0.0, "HSE06-D3(BJ)": 0.0}, "dipole_e_Å": -0.94}, {"state": "saddle 2", "is": "a saddle", "energy_eV": -0.14, "lengths_Å": {"Ge72–H76": 1.53, "Ge72–Si46": 2.87}, "angles_deg": {"Si46–Ge72–H76": 180}, "imaginary_wavenumber_per_cm": 233, "stiff_vibrations_per_cm": [2109], "bonded_neighbours_Å": {"Si46": "Si43 2.36, Si45 2.37, Si37 2.37, Ge72 2.87", "Ge72": "H76 1.53, Br74 2.37, Br73 2.37, Br75 2.37, Si46 2.87", "H76": "Ge72 1.53"}, "loewdin_charges_e": {"Si46": 0.08, "Ge72": 0.57, "H76": -0.01, "mean of all atoms": 0.04}, "moments_muB": {"cell": -1.0, "Si46": -0.19}, "gap_eV": {"r²SCAN+rVV10": 0.02, "HSE06-D3(BJ)": 0.2}, "dipole_e_Å": -0.46}, {"state": "the path's end", "is": "a minimum", "energy_eV": -0.88, "lengths_Å": {"Ge72–H76": 1.52, "Ge72–Si46": 4.44}, "stiff_vibrations_per_cm": [2166], "bonded_neighbours_Å": {"Si46": "Si37 2.33, Si45 2.33, Si43 2.33", "Ge72": "H76 1.52, Br75 2.28, Br74 2.28, Br73 2.28", "H76": "Ge72 1.52"}, "loewdin_charges_e": {"Si46": 0.02, "Ge72": 0.74, "H76": -0.01, "mean of all atoms": 0.04}, "moments_muB": {"cell": 1.0, "Si46": 0.57}, "gap_eV": {"r²SCAN+rVV10": 1.11, "HSE06-D3(BJ)": 1.5}, "dipole_e_Å": 0.25}, {"state": "the surface after the step", "is": "a minimum", "bonded_neighbours_Å": {"Si46": "Si45 2.33, Si37 2.33, Si43 2.33"}, "loewdin_charges_e": {"Si46": 0.03, "mean of all atoms": 0.04}, "moments_muB": {"cell": 1.0, "Si46": 0.59}, "gap_eV": {"r²SCAN+rVV10": 1.12, "HSE06-D3(BJ)": 1.5}, "band_edges_from_the_vacuum_eV": {"r²SCAN+rVV10": {"highest_filled": -5.05, "lowest_empty": -3.93}, "HSE06-D3(BJ)": {"highest_filled": -5.28, "lowest_empty": -3.78}}, "dipole_e_Å": 0.0}, {"state": "the leaving gas", "is": "a molecule of GeHBr₃", "lengths_Å": {"Ge72–H76": 1.52}, "stiff_vibrations_per_cm": [2168], "bonded_neighbours_Å": {"Ge72": "H76 1.52, Br75 2.28, Br73 2.28, Br74 2.28", "H76": "Ge72 1.52"}, "loewdin_charges_e": {"Ge72": 0.76, "H76": -0.01, "mean of all atoms": 0.05}, "homo_lumo_gap_eV": {"r²SCAN+rVV10": 4.67, "HSE06-D3(BJ)": 5.52}}]}, "structures": {"about": "Positions in Å of the reacting groups and the atoms that hold them, with the vacuum along +z. The minima and saddles are r²SCAN+rVV10's. The slab is periodic in its plane, so two bonded atoms may be printed a cell apart.", "the path's start": "Si37 5.79 5.56 13.80; Si43 1.90 5.56 13.80; Si45 3.85 2.19 13.80; Si46 3.84 4.44 14.50; Ge72 3.85 4.44 16.92; Br73 5.69 3.37 17.84; Br74 3.85 6.56 17.84; Br75 2.01 3.37 17.84; H76 3.85 4.40 20.29", "saddle 1": "Si37 5.78 5.56 13.82; Si43 1.91 5.56 13.82; Si45 3.85 2.20 13.82; Si46 3.84 4.44 14.55; Ge72 3.85 4.44 17.00; Br73 5.78 3.32 17.72; Br74 3.85 6.67 17.72; Br75 1.91 3.32 17.73; H76 3.85 4.44 19.00", "saddle 2": "Si37 5.77 5.55 13.88; Si43 1.94 5.55 13.87; Si45 3.85 2.23 13.86; Si46 3.85 4.44 14.71; Ge72 3.86 4.45 17.58; Br73 5.90 3.26 17.39; Br74 3.85 6.82 17.39; Br75 1.82 3.27 17.38; H76 3.85 4.45 19.10", "the path's end": "Si37 5.77 5.55 13.79; Si43 1.92 5.55 13.79; Si45 3.85 2.21 13.79; Si46 3.84 4.44 14.49; Ge72 3.85 4.44 18.92; Br73 5.71 3.36 18.15; Br74 3.85 6.58 18.13; Br75 1.99 3.36 18.14; H76 3.84 4.44 20.44"}, "notes_on_the_results": {"doubts": ["In intermediate 1 the total moment doesn't fit the number of electrons, since levels are partly filled over the k-points. That is no true spin state of one reacting site.", "The program warned of the electronic state or energy of the path's end (changed spin)."]}, "run_times": ["relaxations with the learned potential PET-MAD and D3(BJ) (75 atoms): 26 s on 8 vCPUs (Intel Xeon).", "r²SCAN+rVV10 relaxation, with the learned potential PET-MAD choosing the steps, 8 runs (71 to 76 atoms): 30 to 131 s each on 16 vCPUs (AMD EPYC, Intel Xeon).", "r²SCAN+rVV10 single point, with a search for lower electronic states, 16 runs (71 to 76 atoms): 47 to 404 s each on 16 vCPUs (AMD EPYC, Intel Xeon, Intel Xeon 6975P-C).", "search for the step's paths with the learned potential PET-MAD and D3(BJ) (76 atoms): 627 s on 16 vCPUs (Intel Xeon).", "starts for a second search with the learned potential PET-MAD and D3(BJ) (76 atoms): 56 s on 8 vCPUs (AMD EPYC).", "searches for saddles and their ends with a learned potential, and not DFT (76 atoms): 115 s on one shared H100.", "single points on a second search's paths with the learned potential PET-MAD and D3(BJ) (76 atoms): 51 s on 4 vCPUs (Intel Xeon).", "r²SCAN+rVV10 relaxation of a molecule in the DFT code, with the learned potential PET-MAD choosing the steps, 4 runs (1 to 5 atoms): 36 to 52 s each on 8 vCPUs (AMD EPYC, AMD EPYC 9755, Intel Xeon).", "r²SCAN+rVV10 single point of a molecule in the DFT code, with a search for lower electronic states, 4 runs (1 to 5 atoms): 26 to 52 s each on 8 vCPUs (AMD EPYC, AMD EPYC 9755, Intel Xeon).", "r²SCAN+rVV10 search for saddles and their ends in the DFT code, with the learned potential PET-MAD choosing the steps, 2 runs (76 atoms): 1,330 to 2,293 s each on 16 vCPUs (AMD EPYC).", "search for the lowest product with the learned potential PET-MAD and D3(BJ) (76 atoms): 54 s on 16 vCPUs (Intel Xeon).", "first guesses at the step's saddles with the learned potential PET-MAD and D3(BJ) (76 atoms): 82 s on 16 vCPUs (AMD EPYC).", "relaxations with a learned potential, and not DFT (71 atoms): 4 s on one shared H100.", "checks of the proposed structures with the learned potential PET-MAD and D3(BJ) (76 atoms): 35 s on 8 vCPUs (AMD EPYC).", "rev-vdW-DF2 single point of a molecule in the DFT code, with a search for lower electronic states, 2 runs (1 to 5 atoms): 11 to 36 s each on 8 vCPUs (AMD EPYC, Intel Xeon).", "RPBE single point of a molecule in the DFT code, with a search for lower electronic states, 2 runs (1 to 5 atoms): 8 to 24 s each on 8 vCPUs (AMD EPYC, Intel Xeon).", "HSE06-D3(BJ) single point of a molecule in the DFT code, with a search for lower electronic states, 2 runs (1 to 5 atoms): 8 to 57 s each on 8 vCPUs (AMD EPYC, Intel Xeon).", "rev-vdW-DF2 single point, with a search for lower electronic states, 2 runs (75 to 76 atoms): 52 to 55 s each on 16 vCPUs (AMD EPYC).", "RPBE single point, with a search for lower electronic states, 2 runs (75 to 76 atoms): 44 to 75 s each on 16 vCPUs (AMD EPYC, AMD EPYC 9755).", "HSE06-D3(BJ) single point, with a search for lower electronic states, 2 runs (75 to 76 atoms): 317 to 430 s each on 16 vCPUs (AMD EPYC 9755, Intel Xeon).", "rev-vdW-DF2 single points on 4 structures in the DFT code, with a search for lower electronic states (76 atoms): 585 s on 16 vCPUs (AMD EPYC 9755).", "RPBE single points on 4 structures in the DFT code, with a search for lower electronic states (76 atoms): 286 s on 16 vCPUs (Intel Xeon).", "HSE06-D3(BJ) single points on 4 structures in the DFT code, with a search for lower electronic states (76 atoms): 1,692 s on 16 vCPUs (Intel Xeon).", "r²SCAN+rVV10 force constants by finite differences in the DFT code, 12 runs (71 to 76 atoms): 358 to 2,499 s each on 16 vCPUs (AMD EPYC, AMD EPYC 9755, Intel Xeon, Intel Xeon Platinum 8488C).", "r²SCAN+rVV10 force constants by finite differences in the DFT code, 2 runs (1 to 5 atoms): 29 to 175 s each on 8 vCPUs (AMD EPYC, AMD EPYC 9755).", "ωB97M-V single point, with a search for lower electronic states (76 atoms): 1,741 s on 16 vCPUs (Intel Xeon 6975P-C).", "search for open lines to the bond with the learned potential PET-MAD and D3(BJ) (76 atoms): 327 s on 16 vCPUs (AMD EPYC).", "r²SCAN+rVV10 search for a direct attack in the DFT code, with the learned potential PET-MAD choosing the steps, 5 runs (76 atoms): 308 to 2,271 s each on 16 vCPUs (AMD EPYC, Intel Xeon).", "rev-vdW-DF2 single points on 6 structures in the DFT code, with a search for lower electronic states (76 atoms): 925 s on 16 vCPUs (Intel Xeon).", "RPBE single points on 6 structures in the DFT code, with a search for lower electronic states (76 atoms): 504 s on 16 vCPUs (Intel Xeon).", "HSE06-D3(BJ) single points on 6 structures in the DFT code, with a search for lower electronic states (76 atoms): 120 s on one H100.", "single points of a molecule or a capped cluster in HSE06-D3(BJ), ωB97M-V, r²SCAN+rVV10, in a triple-zeta basis, in the DFT code, 8 runs (1 to 18 atoms): 4 to 41 s each on 8 vCPUs (AMD EPYC, Intel Xeon).", "CCSD(T) of a molecule or a capped cluster in a triple-zeta basis, with MP2 in a quadruple-zeta one, in the DFT code, 5 runs (17 to 18 atoms): 111 to 580 s each on 32 vCPUs (AMD EPYC, AMD EPYC 9755, Intel Xeon).", "CCSD(T) of a molecule or a capped cluster in a triple-zeta basis, with MP2 in a quadruple-zeta one, in the DFT code, 2 runs (1 to 13 atoms): 3 to 156 s each on 8 vCPUs (AMD EPYC).", "CCSD(T) of a molecule or a capped cluster in a triple-zeta basis, with MP2 in a quadruple-zeta one, in the DFT code (5 atoms): 22 s on 16 vCPUs (AMD EPYC 9755)."]}